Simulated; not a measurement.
{"formula": "Sc8C3O", "space_group": "R-3m", "property": "relaxed structure and formation energy", "method": {"name": "r²SCAN", "program": "dft", "known_error": "On alloys and other crystals with few anions or none in our tests, it missed measured formation enthalpies by 0.05 eV per atom and volumes by 1.5% on average. Its competing phases and elements may have used any of our builds. Put on one zero, their energies agreed within 0.13 meV per atom in nine of ten, but about one magnetic run in fifty ended in another state."}, "notes": ["A learned potential took the relaxation's first steps, and DFT finished it. No distortion of lower symmetry was looked for, except any that an order of spins or orbitals brings, so the crystal may be unstable against one.", "The hull is built from a list of measured and predicted phases of these elements, in the same method. Most of those were relaxed by a learned potential and then loosely by DFT, which in a few left the potential's cell as it was.", "In our tests the cohesive energies of 22 transition metals missed by 0.4 eV per atom on average, and a compound carries its elements' errors in proportion.", "The states at the Fermi level are averaged over about 0.1 eV.", "A label such as Sc1 counts that element's sites, in the structure's order.", "The formation energy is relative to hcp Sc (ferromagnetic in r²SCAN, unlike the real metal; the moments lower that metal by about 40 meV per Sc atom), graphite and O₂ molecules.", "Our list of phases has no other structure of this formula, so none was compared."], "values": {"formation_energy_eV_per_atom": -0.997, "energy_above_hull_meV_per_atom": 8, "cohesive_energy_eV_per_atom": 5.82, "band_gap_eV": 0.0, "states_at_fermi_level_per_eV_per_atom": 0.49, "unenhanced_sommerfeld_coefficient_mJ_per_K2_per_mol_of_atoms": 1.16, "density_g_per_cm3": 3.36, "volume_Å3_per_atom": 16.97, "magnetic_order": "none", "dimensions_of_bonding": 3, "is_polar": false, "nearest_neighbours_Å": {"Sc–C": 2.26, "Sc–O": 2.28}, "neighbours": {"Sc1": "3 C at 2.28 Å and 12 Sc (3 at 3.13, 6 at 3.29 and 3 at 3.50 Å)", "Sc2": "2 C at 2.26 Å, 1 O at 2.28 Å and 12 Sc at 3.13 to 3.50 Å", "C": "6 Sc (4 at 2.26 and 2 at 2.28 Å) [CSc₆ octahedron]", "O": "6 Sc at 2.28 Å [OSc₆ octahedron, angles 87 to 93°]"}, "lowest_mixture_of_other_formulas": [{"formula": "Sc2C", "space_group": "R-3m", "share_of_atoms": 0.5, "formation_energy_eV_per_atom": -0.579, "structure_is_by_analogy": true}, {"formula": "Sc2CO", "space_group": "I4_1/amd", "share_of_atoms": 0.333, "formation_energy_eV_per_atom": -2.146, "structure_is_from": "our own calculations"}, {"formula": "Sc", "share_of_atoms": 0.167}], "energy_above_that_mixture_meV_per_atom": 8}, "structure": {"cell": {"a": 6.583, "c": 16.274}, "sites": [["Sc", "6c", 0, 0, 0.244], ["Sc", "18h", 0.1649, 0.8351, 0.0906], ["C", "9d", 0.5, 0, 0.5], ["O", "3b", 0, 0, 0.5]], "relaxed_in": "r²SCAN", "before_relaxation": {"source": "a calculated one from the Alexandria database", "space_group": "R-3m", "cell": {"a": 6.599, "c": 16.29}, "sites": [["Sc", "6c", 0, 0, 0.2441], ["Sc", "18h", 0.1647, 0.8353, 0.0904], ["C", "9d", 0.5, 0, 0.5], ["O", "3b", 0, 0, 0.5]]}}, "notes_on_the_results": {"notes": ["Through its 3 C, Sc1 shares edges with 3 Sc, and corners with 9 Sc (Sc–C–Sc 93 to 180°). Through its 2 C and 1 O, Sc2 shares edges with 3 Sc, and corners with 9 Sc (Sc–C/O–Sc 92 to 180°).", "The relaxed crystal is itself among the listed phases, one from Alexandria.", "No lower state came from starting with parallel spins."]}, "run_times": {"relaxation_and_ground_state": ["The learned potential PET-MAD, first guess at the structure, which DFT may not use (12 atoms): 16 s on 4 vCPUs (Intel Xeon).", "r²SCAN single point, 5 runs (12 atoms): from 10 s (196 k-points, light settings) to 19 s (432 k-points) on 4 vCPUs (AMD EPYC), summing to 76 s.", "r²SCAN relaxation (12 atoms, 6×6×6 k-mesh, 5 steps): 9 s on 16 vCPUs (AMD EPYC).", "r²SCAN single point with band energies (12 atoms, 6×6×6 k-mesh, bands at 111 k-points): 11 s on 16 vCPUs (AMD EPYC).", "Together these used 11 vCPU-minutes."]}}